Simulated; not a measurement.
{"formula": "Cs2KMnF6", "space_group": "I4/mmm", "property": "lattice thermal conductivity", "of": {"temperature_K": 300}, "method": {"name": "the phonons' Boltzmann equation with three-phonon, four-phonon and isotope scattering but none by spins, and wave-like tunnelling between branches, on forces from r²SCAN+U", "program": "The DFT code, phono3py 4.13 and FourPhonon 1.3, with our own scripts for the force constants", "known_error": "In our tests near 300 K, some in PBEsol, crystals that were too anharmonic for this method or had imaginary modes came out at 0.3 to 4 times the measured value."}, "notes": ["The crystal is taken as perfectly ordered, and any mixing of its elements on one kind of site, as in a solid solution, would usually lower the conductivity, and greatly if their masses differ widely.", "The forces are those of the ferromagnetic state that was calculated, at 0 K. Heat that the spins carry is left out, and so is their scattering of phonons. That scattering would lower the lattice's part, above all where the spins are disordered. In our test at 300 K, MnF₂, MnO and MnTe, and NiO and Fe₂O₃ with a U, came out at 0.7 to 1.4 times their measured conductivities, but Cr₂O₃ at 3.4 times.", "Wavevectors q are in the reciprocal axes of the conventional cell.", "The remaining notes are on the crystal's structure and ground state.", "In our tests on five chlorides and bromides, the gap in r²SCAN with a U was up to 1.5 eV too narrow. We have tested no fluoride, whose gap may be several eV too narrow.", "r²SCAN+U can choose the wrong magnetic order, or give one to a crystal that really has none."], "caution": "Some of these results are doubtful; see the notes after them.", "structure": {"cell": {"a": 6.293, "c": 9.332}, "sites": [["Cs", "4d", 0, 0.5, 0.25], ["K", "2a", 0, 0, 0], ["Mn", "2b", 0, 0, 0.5], ["F", "4e", 0, 0, 0.2743], ["F", "8h", 0.2893, 0.2893, 0]], "relaxed_in": "r²SCAN+U (U = 1.7 eV on Mn)", "starting_structure": "a calculated one from the Materials Project"}, "values": {"conductivity_W_per_m_K": null}, "ground_state": {"method": "r²SCAN+U", "program": "dft", "energy_above_hull_meV_per_atom": 0, "magnetic_order": "ferromagnetic", "kind_of_order_is_decided_in_this_method": false}, "notes_on_the_results": {"notes": ["The conductivity isn't settled, since at 300 K the calculated widths of its phonons are on average 8.6% of their frequencies, and we trust this perturbation theory only up to 8%. Without four-phonon scattering, whose calculated rates are unsure once they are so high, the mean width would be 3.7%. The fitted force constants give no imaginary phonon.", "The solution itself came to 0.92 W/(m K), as a mean over directions. That and the figures below may be far off, and count as no values. In our tests, crystals that were too anharmonic mostly came out at 0.4 to 0.9 times their measured conductivities, but CuI at 4 times. The force constants were fitted to the forces in 82 randomly displaced supercells, with Born charges found by perturbation theory with PBEsol+U, on the crystal as relaxed in that, with a U of 3.9 eV on Mn.", "By direction, the solution came to 0.90 W/(m K) in the plane of a and b, and 0.95 along c.", "The heat capacity is 2.02 MJ/(m³ K). In displacements as large as classical thermal motion's, the cubic forces are 23% of the harmonic ones. The strongest bonds set that figure, which says little of a loosely held atom. Over all the modes, most of which carry little heat, the phonons' widths are on average 8.6% of their frequencies, and would be 3.7% without four-phonon scattering. Four-phonon collisions make 24% of the scattering of those that carry the heat.", "Half of the heat is carried by phonons below 44 cm⁻¹, and nine tenths below 226, in a spectrum that reaches 591 and whose widest gap runs from 403 to 527. Half is carried by free paths of over 7.1 nm, in modes that hold 1.3% of the heat capacity. Half is carried by phonons that are faster than 1.8 km/s, and half by those that live longer than 4.1 ps. These medians follow whichever modes still carry the heat, so more scattering can raise them.", "By frequency, in steps of 50 cm⁻¹ from zero, the shares of the heat are 60, 20, 4, 4, 2, 5 and 2%, with 3% above 350. By branch, counted from the lowest at each wavevector, the first 6 carry 19, 22, 30, 1, 1 and 1%, and the other 24 together 26%.", "These are the 8 modes with the largest shares of the heat on this mesh of 810 wavevectors, each with its number of equivalent wavevectors, its frequency, speed and lifetime, and their joint share: branch 3 at q = (1/9, 0, 1/5), ×8, 34 cm⁻¹, 3.4 km/s, 9.4 ps, 5.3%; branch 3 at q = (1/9, 0, 0), ×4, 22 cm⁻¹, 3.6 km/s, 13 ps, 4.2%; branch 3 at q = (1/9, 1/9, 1/5), ×8, 40 cm⁻¹, 3.1 km/s, 7.7 ps, 3.3%; branch 3 at q = (0, 0, 1/5), ×2, 29 cm⁻¹, 3.7 km/s, 13 ps, 2.8%; branch 2 at q = (1/9, 0, 0), ×4, 14 cm⁻¹, 2.3 km/s, 19 ps, 2.6%; branch 3 at q = (1/9, 1/9, 0), ×4, 33 cm⁻¹, 3.5 km/s, 8.8 ps, 2.4%; branch 3 at q = (2/9, 1/9, 1/5), ×16, 51 cm⁻¹, 2.5 km/s, 4.8 ps, 2.1%; branch 2 at q = (1/9, 0, 1/5), ×8, 21 cm⁻¹, 2.1 km/s, 8.9 ps, 2.0%. The modes nearest Γ also stand for the longer waves that the mesh misses, so their shares, and those of the lowest frequencies, depend on the mesh. The four-phonon rates are sampled at random, so the lifetime and share of a mode that is scattered mostly that way can be far off.", "It would be 40% higher without four-phonon scattering, the same with one isotope of each element, and the same by relaxation times, which treat every collision as resisting the flow. Tunnelling between modes gives 21% of it, or 0.19 W/(m K), which is left out of the shares of the heat above. Our own correction for the longest sound waves, which phono3py's mesh samples poorly, gives 9% of the conductivity. In grains of 100 nm, whose walls scatter every phonon, it is 0.83 W/(m K), or 90% as much. That includes 0.19 W/(m K) of tunnelling, which was calculated again with the walls' scattering added to the modes' widths. Of the heat in those grains, tunnelling aside, half is carried below 47 cm⁻¹ and nine tenths below 275, and the lowest three branches carry 67%. With tunnelling, the conductivity within such a grain is 0.82 W/(m K) along a, 0.82 along b and 0.86 along c. Tunnelling isn't calculated again for the mean values without four-phonon scattering and with one isotope of each element, but is held at 0.19 W/(m K).", "By the fitted force constants, the lowest optical mode at Γ is 64 cm⁻¹, moving the atoms mostly along c, with 100% of its kinetic energy on Cs; and the lowest mode of the waves that double the cell, at the zone-boundary point q = (0, 0, 1), is 52 cm⁻¹, moving the atoms mostly perpendicular to c, with 95% of its kinetic energy on Cs. A mode can be low because its atoms are heavy, so these shares needn't show which atom is held most loosely.", "At 300 K its phonons are strongly damped. Heat then also shifts their frequencies, which is left out, and can change the value by a third or more.", "A separate calculation of its harmonic spectrum, by frozen waves, found no imaginary mode at its own wavevectors.", "The remaining notes are on the crystal's structure and ground state.", "The magnetic order is undecided, since the lowest states are too close to rank with confidence."]}, "run_times": {"this_property": ["Drawing of randomly displaced supercells: 1 s on 4 vCPUs (AMD EPYC).", "r²SCAN+U single point, 86 runs (spin-polarised): from 10 s (30 atoms, 9 k-points) to 46 s (30 atoms, 36 k-points) on 16 vCPUs (AMD EPYC), summing to 33 min.", "PBEsol+U single point, 5 runs (10 atoms, spin-polarised): from 8 s (75 k-points) to 16 s (200 k-points) on 4 vCPUs (AMD EPYC), summing to 49 s.", "PBEsol+U search for the lowest filling of the orbitals, 2 runs (10 atoms, 16 k-points, spin-polarised, light settings): 4 to 5 s each on 4 vCPUs (AMD EPYC).", "PBEsol+U relaxation (10 atoms, 75 k-points, spin-polarised, 5 steps): 15 s on 4 vCPUs (AMD EPYC).", "PBEsol+U single point with band energies, 3 runs (10 atoms, 200 k-points, spin-polarised): from 16 s (bands at 10 k-points) to 29 s (bands at 61 k-points) on 4 vCPUs (AMD EPYC), summing to 67 s.", "PBEsol+U DFPT permittivity and Born charges with their ground state (10 atoms, 75 k-points, further k-points of its own for the field's response, spin-polarised): 16 s on 16 vCPUs (AMD EPYC).", "phono3py and FourPhonon, phonon Boltzmann transport with three-phonon scattering and randomly sampled four-phonon processes, after a fit of force constants to given forces (10 atoms, 810 three-phonon q-points): 2.1 min on 16 vCPUs (AMD EPYC).", "Together these used 9.5 vCPU-hours."]}}